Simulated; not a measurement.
{"material": "amorphous Ge₃₃In₁₁Te₅₆", "nominal_atomic_percent": {"Ge": 33.0, "In": 11.0, "Te": 56.0}, "how_its_cells_were_made": "A learned potential (a NEP) cooled 6 melts of about 100 atoms (starting temperature 1200 K) at 0.7 to 6.3 K/ps, under 0.3 GPa, and another, PET-MAD, annealed them. VASP, in r²SCAN+rVV10 without spin, then relaxed each glass's atoms and volume at 0 K. The melts were cooled under a load, which was chosen to bring six trial glasses near their measured densities. So fast a quench leaves more disorder than a real glass has, and the composition may really crystallise or unmix.", "cells": 6, "density": {"method": "The volume that VASP's r²SCAN+rVV10 gave after the learned potential's quench.", "known_error": "It was about 4% under the measured density in 32 chalcogenide glasses and films.", "g_per_cm3": 5.61}, "thermal_conductivity": {"method": "Calculated by the harmonic theory of Allen and Feldman, in r²SCAN+rVV10 without spin, by our plane-wave PAW DFT code. That relaxed each cell's atoms again at its volume, to 0.003 eV/Å, and found its force constants by perturbation theory, at 300 eV and Γ. They were interpolated to 4×4×4 wavevectors, with the long-ranged forces of the Born charges. Those forces are left out in cells 1, 3, 5 and 6, where the filled and empty levels at that k-point, which may be a defect's, lie within 0.5 eV, and the levels there are smeared by 0.05 eV. A mode's diffusivity sums its couplings to the others by the heat flux, and we gave that sum's delta function a Gaussian's standard deviation of 0.3 to 0.33 meV, which is four spacings of the lower half of the modes. The modes have Bose–Einstein statistics, and the structure is frozen at every temperature. Anharmonicity, the long free paths of sound waves, any electrons' heat and a film's interfaces are left out.", "known_error": "It usually reads low, and it failed its check on changes. For about 35 chalcogenide glasses and films at room temperature, it gave a median of about 0.75 of the measured value, and 0.6 to 1.15 for eight in ten. Most bulk selenides read about 0.7, as did Ge₂Sb₂Te₅, the best-measured film, while one laboratory's films and two Te-rich glasses mostly read high. It followed the changes among bulk Ge–Ga–Se glasses, but among like tellurides it did worse than assuming none. Other temperatures are unchecked, and many such glasses soften or crystallise below 600 K.", "numerical_tests": "In tests on about ten chalcogenide cells, another k-point moved the value at 300 K by up to 4%, and the recommended 500 eV by about 1% at most. Leaving out the Born charges' forces lowered it by 2 to 6%. VASP's force constants, with our own sum, gave 7% more in one cell. Twice the atoms moved GeSe₂'s by −1 ± 3%.", "at_300_k_w_per_m_k": 0.152, "its_standard_error_over_the_cells": 0.005, "by_cell_at_300_k_w_per_m_k": {"1": 0.156, "2": 0.158, "3": 0.169, "4": 0.145, "5": 0.142, "6": 0.14}, "thermal_diffusivity_at_300_k_mm2_per_s": 0.121, "by_temperature_w_per_m_k": {"100 K": 0.141, "150 K": 0.148, "200 K": 0.15, "250 K": 0.151, "300 K": 0.152, "400 K": 0.152, "500 K": 0.153, "600 K": 0.153}}, "minimum_thermal_conductivity": {"method": "Cahill and Pohl's formula, for comparison, with the speeds of sound from Voigt's averages of VASP's r²SCAN+rVV10 elastic constants. For those a learned potential proposed how the ions follow a strain.", "known_error": "It reads high. For about 35 chalcogenides, the value at 300 K was a median 1.3 times the measured one, and 1.1 to 2.1 for eight in ten. Such cells' Young's moduli average about 14% under the measured ones, so the speeds are probably a little low.", "longitudinal_and_transverse_speeds_km_per_s": [2.53, 1.42], "at_300_k_w_per_m_k": 0.29, "at_high_temperature_w_per_m_k": 0.3}, "thermodynamics": {"method": "Our harmonic sums over the same r²SCAN+rVV10 modes of our DFT code, at constant volume.", "known_error": "They weren't checked against measurements. They leave out anharmonicity, expansion, the glass transition and the configurational entropy.", "heat_capacity_j_per_g_k": {"100 K": 0.185, "150 K": 0.207, "200 K": 0.217, "250 K": 0.222, "300 K": 0.224, "400 K": 0.227, "500 K": 0.228, "600 K": 0.229}, "vibrational_entropy_at_300_k_j_per_k_and_mole_of_atoms": 46.7, "zero_point_energy_mev_per_atom": 20.0}, "vibrations": {"method": "Our sums over the same harmonic r²SCAN+rVV10 modes and Allen–Feldman diffusivities of our DFT code, with the cells pooled. A participation ratio is 1 where all atoms share a mode's energy equally.", "known_error": "They weren't checked against measurements. In four cells of various glasses, VASP's wavenumbers agreed within about 5 cm⁻¹ (root mean square). So small a cell describes the lowest band poorly, and overstates a localised mode's participation ratio.", "columns": ["per cent of the modes", "their mean diffusivity in mm²/s", "per cent of the conductivity at 300 K", "their mean participation ratio at Γ", "per cent of the infrared intensity at Γ, by the Born charges of cells 2 and 4"], "by_wavenumber_per_cm": {"0 to 20": [2.2, 0.551, 10.3, 0.36, 0.3], "20 to 40": [10.6, 0.283, 25.6, 0.47, 3.6], "40 to 60": [15.7, 0.203, 27.1, 0.49, 5.2], "60 to 80": [14.6, 0.142, 17.5, 0.46, 7.0], "80 to 100": [8.9, 0.084, 6.3, 0.31, 6.0], "100 to 120": [7.5, 0.056, 3.5, 0.24, 10.8], "120 to 140": [8.0, 0.042, 2.8, 0.22, 16.4], "140 to 160": [8.8, 0.041, 2.9, 0.21, 20.9], "160 to 180": [8.9, 0.035, 2.5, 0.19, 15.0], "180 to 200": [5.9, 0.019, 0.9, 0.11, 6.9], "200 to 220": [4.7, 0.011, 0.4, 0.06, 5.1], "220 to 240": [3.0, 0.006, 0.1, 0.05, 1.8], "240 to 260": [0.9, 0.001, 0.0, 0.03, 0.9], "260 to 280": [0.1, 0.0, 0.0, 0.03, 0.0], "280 to 300": [0.1, 0.0, 0.0, 0.03, 0.0]}}, "notes_on_the_results": {"remarks": ["5 of the 6 melts showed Bragg peaks at first, and ended amorphous only when cooled again, faster."]}, "run_times": ["r²SCAN+rVV10 relaxation, perturbation theory and Allen–Feldman sums in our DFT code, 4 runs (96 to 103 atoms): 850 to 3,415 s each on 16 vCPUs (AMD EPYC).", "r²SCAN+rVV10 relaxation, perturbation theory with a field and Allen–Feldman sums in our DFT code, 2 runs (101 to 103 atoms): 2,969 to 3,106 s each on 16 vCPUs (AMD EPYC)."]}